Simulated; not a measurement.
{"formula": "Sr2MgCu4Ge3", "space_group": "P-4m2", "property": "electric field gradients and quadrupole couplings", "method": {"name": "r²SCAN", "program": "dft", "known_error": "In our tests on 74 crystals, 83 quadrupole couplings of various elements lay typically 10% from the measured ones, and within 25% four times in five, though small ones can be far off."}, "notes": ["The gradients are for atoms at rest. Vzz is the tensor's principal value of largest size. A coupling is the size of eQVzz/h, for the isotope's tabulated quadrupole moment Q (Stone, IAEA, INDC(NDS)-0833, 2021). A site's number counts its element's sites in the structure's order."], "caution": "Some of these results are doubtful; see the notes after them.", "structure": {"cell": {"a": 4.275, "c": 10.317}, "sites": [["Sr", "2g", 0, 0.5, 0.2628], ["Mg", "1a", 0, 0, 0], ["Cu", "1c", 0.5, 0.5, 0.5], ["Cu", "1d", 0, 0, 0.5], ["Cu", "2g", 0, 0.5, 0.8616], ["Ge", "1b", 0.5, 0.5, 0], ["Ge", "2g", 0, 0.5, 0.6238]], "relaxed_in": "r²SCAN", "starting_structure": "a calculated one from the Alexandria database"}, "values": {"sites": {"Sr": {"Vzz_1e21_V_per_m2": 2.73, "asymmetry": 0.03, "isotope": "87Sr", "quadrupole_coupling_size_MHz": 20.1, "highest_NQR_line_MHz": 3.36}, "Mg": {"Vzz_1e21_V_per_m2": 0.97, "asymmetry": 0.0, "isotope": "25Mg", "quadrupole_coupling_size_MHz": 4.68, "highest_NQR_line_MHz": 1.4}, "Cu1": {"Vzz_1e21_V_per_m2": 0.41, "asymmetry": 0.0, "Vzz_axis": "along c", "isotope": "63Cu", "quadrupole_coupling_size_MHz": 2.17, "highest_NQR_line_MHz": 1.09}, "Cu2": {"Vzz_1e21_V_per_m2": 0.71, "asymmetry": 0.0, "Vzz_axis": "along c", "isotope": "63Cu", "quadrupole_coupling_size_MHz": 3.79, "highest_NQR_line_MHz": 1.9}, "Cu3": {"Vzz_1e21_V_per_m2": 5.69, "asymmetry": 0.2, "Vzz_axis": "at right angles to c", "isotope": "63Cu", "quadrupole_coupling_size_MHz": 30.3, "highest_NQR_line_MHz": 15.2}, "Ge1": {"Vzz_1e21_V_per_m2": -0.84, "asymmetry": 0.0, "isotope": "73Ge", "quadrupole_coupling_size_MHz": 3.97, "highest_NQR_line_MHz": 0.662}, "Ge2": {"Vzz_1e21_V_per_m2": 2.43, "asymmetry": 0.4, "isotope": "73Ge", "quadrupole_coupling_size_MHz": 11.5, "highest_NQR_line_MHz": 1.89}}}, "ground_state": {"method": "r²SCAN", "program": "dft", "energy_above_hull_meV_per_atom": 75, "magnetic_order": "none"}, "notes_on_the_results": {"notes": ["At Cu1, a coarser mesh of k-points changes the gradient by 6%.", "At Cu2, a coarser mesh of k-points changes the gradient by 11%.", "By Löwdin's projections, Cu1's d orbitals hold 9.70 electrons, and dxy + dx²−y² − (dxz + dyz)/2 − dz² is +0.01, with z along the axis of Vzz; Cu2's d orbitals hold 9.70 electrons, and dxy + dx²−y² − (dxz + dyz)/2 − dz² is 0.00, with z along the axis of Vzz; Cu3's d orbitals hold 9.75 electrons, and dxy + dx²−y² − (dxz + dyz)/2 − dz² is −0.02, with z along the axis of Vzz. These counts move charge from anions to cations, so they compare only between sites with like neighbours, and to about 0.03 electron. A positive imbalance makes Vzz more positive, but uneven p orbitals, which aren't counted, often outweigh it.", "At Sr, Mg, Ge1 and Ge2, a coarser mesh of k-points may change the gradient by up to a quarter, or by 0.04 × 10²¹ V/m² where it is small."]}, "run_times": {"this_property": ["r²SCAN single point with electric field gradients (10 atoms, 2,250 k-points): 41 s on 16 vCPUs (AMD EPYC).", "r²SCAN single point with electric field gradients (10 atoms, 968 k-points): 64 s on 4 vCPUs (AMD EPYC).", "r²SCAN single point (10 atoms, 486 k-points): 57 s on 4 vCPUs (AMD EPYC).", "Together these used 19 vCPU-minutes."]}}